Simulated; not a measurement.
{"formula": "Zr2InC", "space_group": "P6_3/mmc", "property": "the elastic constants, and the bulk, shear and Young's moduli", "method": {"name": "small strains, starting from the crystal as relaxed in r²SCAN+D4", "program": "our DFT code", "run_in": "r²SCAN+D4", "as_run": ["Our DFT code strained the relaxed crystal, in r²SCAN+D4."], "in_general": "The cell is strained slightly along each independent direction, its atoms are relaxed, and the elastic constants are read from the stresses, in the ground state's own method and magnetic order. The moduli are Hill's means for a dense polycrystal at 0 K. They say how a perfect crystal gives at first, and nothing of when it yields or breaks. Our DFT code, VASP or ABINIT gives the forces and stresses, and our own scripts fit the constants to them. Outside our DFT code they also relax the atoms, and they correct VASP's stress for its cutoff."}, "notes": ["Our DFT code strained the relaxed crystal, in r²SCAN+D4."], "values": {"bulk_modulus_in_GPa": 129, "shear_modulus_in_GPa": 90, "Young's_modulus_in_GPa": 219}, "structure": {"cell": {"a": 3.357, "c": 14.998}, "sites": [["Zr", "4f", "1/3", "2/3", 0.5825], ["In", "2c", "1/3", "2/3", 0.25], ["C", "2a", 0, 0, 0]], "relaxed_in": "r²SCAN+D4", "starting_structure": "a calculated one from the Materials Project"}, "notes_on_the_results": {"notes": ["Elastic constants in GPa (atoms relaxed under strains of about 2%, x along a and y in the plane of a and b): C₁₁ = 267, C₁₂ = 66.9, C₁₃ = 63.5, C₃₃ = 236, C₄₄ = 80.1.", "A polycrystal, by Hill's mean: bulk modulus 129 GPa, shear modulus 90.1 GPa, Young's modulus 219 GPa, Poisson's ratio 0.22.", "A scan of these strained cells with the program dftd4 found no sharp step in D4."]}, "run_times": {"this_calculation": ["Our DFT code, r²SCAN+D4 relaxation in a fixed cell for the elastic constants, 5 runs (8 atoms, 2,000 k-points): from 12 s (3 steps) to 98 s (4 steps) on 16 vCPUs, summing to 3.7 min.", "dftd4, D4 dispersion coefficients under strain (8 atoms): 1 s on 4 vCPUs (AMD EPYC).", "Together these used 59 vCPU-minutes."]}}